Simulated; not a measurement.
{"formula": "FrPdH", "space_group": "Cmcm", "property": "spin–orbit splittings at the band edges", "method": {"name": "r²SCAN with spin–orbit coupling", "program": "dft", "known_error": "In our tests on 11 semiconductors with no atom heavier than tellurium, r²SCAN's split-off energies were typically 5% under the measured ones (in Carrier and Wei, arXiv:cond-mat/0403409), while its gaps are usually too narrow, and its spin splittings have had only one test against measurement (Sakano et al., arXiv:1205.3005)."}, "notes": ["The bands, and so the gap, were made self-consistent with spin–orbit coupling, with no atom moved.", "The crystal has an inversion, which with time reversal keeps every level twofold, so no band's spins are split.", "Coordinates of k are in the reciprocal axes of the conventional cell.", "The remaining notes are on the crystal's structure and ground state.", "Nearly all the compounds of Fr from which the hull is built are copies of like elements' compounds, so a missing competing phase is likelier than usual.", "The gap in r²SCAN+rVV10 is typically 20 to 30% too narrow, by our tests."], "structure": {"cell": {"a": 6.177, "b": 9.396, "c": 5.481}, "sites": [["Fr", "4c", 0, 0.3296, 0.25], ["Pd", "4a", 0, 0, 0], ["H", "4c", 0, 0.8872, 0.25]], "relaxed_in": "r²SCAN+rVV10", "starting_structure": "a guess, made by putting other elements into another crystal's structure, with its cell estimated from like compounds, by learned potentials and a fit to DFT's volumes"}, "values": {"r²SCAN_gap_without_the_coupling_eV": 1.23, "r²SCAN_gap_with_the_coupling_eV": 1.18, "valence_top_at": "zone-boundary point k = (0, 1, 0)", "conduction_bottom_at": "zone-boundary point k = (0.5, 0.5, 0)", "valence_spin_splitting_meV": 0, "valence_spin_splitting_coefficient_α_eV_Å": 0, "conduction_spin_splitting_meV": 0, "conduction_spin_splitting_coefficient_α_eV_Å": 0}, "ground_state": {"method": "r²SCAN+rVV10", "program": "dft", "energy_above_hull_meV_per_atom": 0, "magnetic_order": "none"}, "notes_on_the_results": {"notes": ["Without the coupling, neither edge is a threefold level that lies clear of the other bands, so no split-off energy is given."]}, "run_times": {"this_property": ["r²SCAN single point, 2 runs (6 atoms): 8 s (72 k-points) and 22 s (240 k-points) on 4 vCPUs (Intel Xeon).", "r²SCAN single point with band energies, 2 runs (6 atoms, 72 k-points): 15 s (bands at 23 k-points) and 23 s (bands at 85 k-points) on 4 vCPUs (Intel Xeon).", "r²SCAN+SOC single point with band energies (6 atoms, 72 k-points, with a search for the band edges over many further k-points): 1.9 min on 16 vCPUs (Intel Xeon).", "Together these used 36 vCPU-minutes."]}}